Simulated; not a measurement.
{"formula": "CaNi4Si6", "space_group": "I-42m", "property": "electric field gradients and quadrupole couplings", "method": {"name": "r²SCAN", "program": "our DFT code", "known_error": "In our tests on 74 crystals, 83 quadrupole couplings of various elements lay typically 10% from the measured ones, and within 25% four times in five, though small ones can be far off."}, "notes": ["The gradients are for atoms at rest. Vzz is the tensor's principal value of largest size. A coupling is the size of eQVzz/h, for the isotope's tabulated quadrupole moment Q (Stone, IAEA, INDC(NDS)-0833, 2021). A site's number counts its element's sites in the structure's order.", "The gradient at Ni is less sure than the known error says. In our repeats of gradients over 0.3 × 10²¹ V/m² that passed our other checks, our DFT code's and VASP's sizes differed by over a quarter at 17 of 48 sites of Ni and 12 of 44 of Ir, against 4% of all others."], "caution": "Some of these results are doubtful; see the notes after them.", "values": {"sites": {"Ca": {"Vzz_1e21_V_per_m2": 4.02, "asymmetry": 0.0, "Vzz_axis": "along c", "isotope": "43Ca", "quadrupole_coupling_size_MHz": 3.96, "highest_NQR_line_MHz": 0.849}, "Ni": {"Vzz_1e21_V_per_m2": -1.57, "asymmetry": 0.76, "isotope": "61Ni", "quadrupole_coupling_size_MHz": 6.14, "highest_NQR_line_MHz": 3.36}, "Si1": {"Vzz_1e21_V_per_m2": -1.98, "asymmetry": 0.3}, "Si2": {"Vzz_1e21_V_per_m2": -5.5, "asymmetry": 0.26}}}, "structure": {"cell": {"a": 6.058, "c": 8.41}, "sites": [["Ca", "2a", 0, 0, 0], ["Ni", "8i", 0.1624, 0.1624, 0.3988], ["Si", "4c", 0, 0.5, 0], ["Si", "8i", 0.1994, 0.1994, 0.6793]], "relaxed_in": "r²SCAN", "starting_structure": "a guess, made by putting other elements into a known structure and scaling its cell"}, "ground_state": {"method": "r²SCAN", "program": "our DFT code", "energy_above_hull_meV_per_atom": 143, "magnetic_order": "none"}, "notes_on_the_results": {"notes": ["At Ni, Si1 and Si2, a coarser mesh of k-points may change the gradient by up to a quarter, or by 0.04 × 10²¹ V/m² where it is small."]}, "run_times": {"this_property": ["Our DFT code, r²SCAN single point with electric field gradients (11 atoms, 11×11×11 k-mesh): 11 s on 16 vCPUs (AMD EPYC).", "Our DFT code, r²SCAN single point with electric field gradients (11 atoms, 8×8×8 k-mesh): 17 s on 4 vCPUs (AMD EPYC).", "Together these used 4.1 vCPU-minutes."]}}